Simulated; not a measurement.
{"formula": "O2F", "space_group": "Cm", "property": "relaxed structure and formation energy", "method": {"name": "r²SCAN+rVV10", "program": "dft", "known_error": "On crystals of molecules or chains in our tests, it missed measured formation enthalpies by 0.07 eV per atom and volumes by 3% on average; but in 131 F-rich crystals, r²SCAN+rVV10, mostly without a U, made every volume smaller than the measured one, by 6% on average. Its competing phases and elements may have used any of our builds. Put on one zero, their energies agreed within 0.13 meV per atom in nine of ten, but about one magnetic run in fifty ended in another state."}, "notes": ["DFT took every step of the relaxation. No distortion of lower symmetry was looked for, except any that an order of spins or orbitals brings, so the crystal may be unstable against one.", "The hull is built from a list of measured and predicted phases of these elements, in the same method. Most of those were relaxed by a learned potential and then loosely by DFT, which in a few left the potential's cell as it was.", "The cohesive energy is relative to free atoms, and not to free molecules.", "A label such as O1 counts that element's sites, in the structure's order.", "The formation energy is relative to O₂ molecules and F₂ molecules.", "Its gap is called direct or indirect in the zone of the magnetic cell, which is twice as large as the crystal's primitive cell and folds its bands.", "Where the moments lie on non-metals, the gap in r²SCAN+rVV10 can be far narrower than a hybrid functional's.", "r²SCAN+rVV10 can choose the wrong magnetic order, or give one to a crystal that really has none."], "values": {"formation_energy_eV_per_atom": -0.099, "energy_above_hull_meV_per_atom": 4, "cohesive_energy_eV_per_atom": 2.29, "band_gap_eV": 1.66, "gap_is_direct": false, "least_direct_gap_eV": 1.84, "density_g_per_cm3": 2.16, "volume_Å3_per_atom": 13.09, "magnetic_order": "antiferromagnetic", "kind_of_order_is_decided_in_this_method": true, "net_moment_μB_per_formula_unit": 0.0, "dimensions_of_bonding": 0, "is_polar": true, "nearest_neighbours_Å": {"O–O": 1.17, "O–F": 1.73}, "neighbours": {"O1": "1 O at 1.17 Å", "O2": "1 O at 1.17 Å and 1 F at 1.73 Å (O–O–F 112°)", "F": "1 O at 1.73 Å"}, "lowest_mixture_of_other_formulas": [{"formula": "OF", "space_group": "C2", "share_of_atoms": 0.667, "formation_energy_eV_per_atom": -0.121, "structure_is_from": "Alexandria"}, {"formula": "O2", "space_group": "C2/m", "share_of_atoms": 0.333, "formation_energy_eV_per_atom": -0.068, "structure_is_from": "the Materials Project"}], "energy_above_that_mixture_meV_per_atom": 4}, "structure": {"cell": {"a": 4.953, "b": 4.985, "c": 3.417, "beta": 111.38}, "sites": [["O", "2a", 0, 0, 0], ["O", "2a", 0.2096, 0, 0.9176], ["F", "2a", 0.5204, 0, 0.3638]], "relaxed_in": "r²SCAN+rVV10", "before_relaxation": {"source": "a calculated one from the Alexandria database", "space_group": "P1", "cell": {"a": 3.785, "b": 4.902, "c": 5.747, "alpha": 100.66, "beta": 107.2, "gamma": 112.08}, "sites": [["O", "1a", 0, 0, 0], ["O", "1a", 0.0423, 0.7652, 0.9528], ["O", "1a", 0.3853, 0.1985, 0.3768], ["O", "1a", 0.4994, 0.0003, 0.3989], ["F", "1a", 0.2232, 0.7507, 0.5122], ["F", "1a", 0.6631, 0.4654, 0.9661]]}}, "notes_on_the_results": {"notes": ["The crystal's relaxation began in space group P1 with 6 atoms in the primitive cell, and ended within 0.03 Å of the higher symmetry of space group Cm.", "The strongest bonds, judged by their lengths, form separate O₂F groups, and the shortest contact between those is O–F at 2.57 Å.", "Another structure of this formula, one from Alexandria in space group P1, is level with the crystal, and has nearly the same volume."]}, "run_times": {"relaxation_and_ground_state": ["The learned potential PET-MAD, first guess at the structure, which DFT may not use (6 atoms): 14 s on 4 vCPUs (Intel Xeon).", "r²SCAN+rVV10 single point, 36 runs: from 8 s (6 atoms, 80 k-points, light settings) to 37 s (6 atoms, 120 k-points, spin-polarised) on 4 vCPUs (Intel Xeon), summing to 8.6 min.", "r²SCAN+rVV10 single point, 9 runs (spin-polarised, light settings): from 3 s to 15 s (both of those: 6 atoms, 240 k-points) on 16 vCPUs, summing to 74 s.", "r²SCAN+rVV10 relaxation, 17 runs (spin-polarised): from 5 s (6 atoms, 80 k-points, 2 steps) to 42 s (12 atoms, 72 k-points, 14 steps) on 16 vCPUs, summing to 5.7 min.", "r²SCAN+rVV10 single point with band energies, 2 runs (6 atoms, 480 k-points, spin-polarised): 13 s (bands at 36 k-points) and 15 s (bands at 358 k-points) on 16 vCPUs (Intel Xeon).", "Together these used 2.6 vCPU-hours."]}}